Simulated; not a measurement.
{"formula": "InGa3P4", "space_group": "P-43m", "property": "point defect", "of": {"defect": "P vacancy"}, "method": {"name": "HSE06 supercell at one k-point, with the atoms held where r²SCAN left them after a search in PBEsol, and corrected for its size", "program": "VASP 6.6.1, with our DFT code for the band gap and the permittivities, and pydefect 0.10.1 for the correction", "known_error": "Seven anion vacancies' levels were 0.5 eV from measured ones on average."}, "notes": ["Only the nearest neighbours are listed, so longer bonds may be left out.", "The remaining notes are on the crystal's structure and ground state.", "The gap in r²SCAN is typically 20 to 30% too narrow, by our tests."], "caution": "Some of these results are doubtful; see the notes after them.", "values": {"host_band_gap_eV": 2.04, "stable_charges": [3, 1, 0, -1, -3], "further_charges_may_be_stable": true, "transition_levels": [{"charges": "+3/+1", "above_valence_band_eV": 0.13, "below_conduction_band_eV": 1.92}, {"charges": "+1/0", "above_valence_band_eV": 1.14, "below_conduction_band_eV": 0.9}, {"charges": "0/-1", "above_valence_band_eV": 1.25, "below_conduction_band_eV": 0.79}, {"charges": "-1/-3", "above_valence_band_eV": 1.75, "below_conduction_band_eV": 0.3}]}, "structure": {"cell": {"a": 5.566}, "sites": [["In", "1a", 0, 0, 0], ["Ga", "3c", 0, 0.5, 0.5], ["P", "4e", 0.2602, 0.2602, 0.2602]], "relaxed_in": "r²SCAN", "starting_structure": "an ordered model of a disordered alloy, made by putting other elements into a structure from the Materials Project or the Crystallography Open Database and relaxing it with the learned potential PET-OMat"}, "ground_state": {"method": "r²SCAN", "program": "our DFT code", "energy_above_hull_meV_per_atom": 25, "magnetic_order": "none"}, "repeats": [{"of": "the study of a defect in HSE06", "report": ["Our DFT code repeated one HSE06 run for each charge that counts, on the structure that was picked from VASP's runs, with its own PAW files. Counting from the valence-band top, it has (+3/+1) at 0.11 eV (0.13 eV); (+1/0) at 1.13 eV (1.14 eV); (0/−1) at 1.23 eV (1.25 eV); (−1/−3) at 1.75 eV (1.75 eV). VASP's values are in brackets. The gap, the step from the supercell's k-point to the true valence-band top and the permittivity weren't repeated. Our DFT code's orbitals weren't examined, so VASP's runs decide which states count."], "run_times": {"this_calculation": ["Our DFT code, HSE06 single point, 8 runs (1 k-point): from 35 s (47 atoms, charged cell) to 75 s (47 atoms, spin-polarised) on 16 vCPUs, summing to 6.7 min.", "pydefect, finite-size charge corrections, 6 runs: 2 s each on 4 vCPUs (Intel Xeon), summing to 12 s.", "Our DFT code, r²SCAN single point with band energies (8 atoms, 108 k-points, bands at 26 k-points): 8 s on 4 vCPUs (AMD EPYC).", "Together these used 1.8 vCPU-hours."]}}], "notes_on_the_results": {"notes": ["Charges from +3 to −3 were calculated, in a supercell of 48 atoms whose images lie 9.6 Å apart. There, at one mean-value k-point, away from Γ, VASP relaxed 20 defect structures with PBEsol, and then, with r²SCAN, the best at each charge that the defect held. A relaxation stops, often at its first step in the second functional, once it is predicted to gain under 4 meV more in the first or 8 meV in the second, and that gain is counted. One that runs out of steps may have up to 50 meV left. The size correction (after Kumagai and Oba) uses a static permittivity of 11.9.", "VASP then ran HSE06 on seven of the defect's structures and on the perfect cell, with the atoms held. Those are the states that were stable in r²SCAN or might become so, and the hybrid hasn't tested any other charge. The valence-band top is the perfect cell's highest level, moved by r²SCAN's step from its k-point to the true top, and the gap of 2.0 eV is HSE06's by our DFT code.", "As the Fermi level rises through the gap, the defect's charge goes from +3 to +1, then 0, then −1, then −3. (+3/+1) lies 0.13 eV above the valence-band top and 1.92 eV below the conduction-band bottom. It takes more than one electron at once (negative U), and there the charge +2 lies 0.14 eV higher. (+1/0) lies 1.14 eV above the valence-band top and 0.90 eV below the conduction-band bottom. (0/−1) lies 1.25 eV above the valence-band top and 0.79 eV below the conduction-band bottom. (−1/−3) lies 1.75 eV above the valence-band top and 0.30 eV below the conduction-band bottom. It takes more than one electron at once, but there the charge −2 lies 0.02 eV higher, so near that a negative U isn't shown.", "Counting from the valence-band top, the study from r²SCAN's energies, in the same gap, has (+3/+1) at 0.03 eV; (+1/0) at 1.00 eV; (0/−1) at 1.22 eV; (−1/−2) at 1.58 eV; (−2/−3) at 1.69 eV.", "At a charge of +3, its 3 nearest Ga (at first 2.38 Å away) move about 0.55 Å outwards, and its nearest In (at first 2.51 Å away) moves about 0.4 Å outwards. At a charge of +1, its 3 nearest Ga (at first 2.38 Å away) move by up to 0.5 Å outwards and 0.1 Å inwards, and its nearest In (at first 2.51 Å away) moves about 0.6 Å inwards. At a charge of 0, with one unpaired electron and 51% of the atoms' spin on two Ga, its 3 nearest Ga (at first 2.38 Å away) move by up to 0.4 Å outwards and 0.1 Å inwards, and its nearest In (at first 2.51 Å away) moves about 0.8 Å inwards. At a charge of −1, its 3 nearest Ga (at first 2.38 Å away) move about 0.25 Å inwards, and its nearest In (at first 2.51 Å away) moves about 0.6 Å inwards. At a charge of −3, one In atom nearby moves 1.4 Å towards the site, and then has 3 Ga at 2.69 Å and 3 P at 2.97 to 3.01 Å.", "That near the valence-band top, and at so high a charge, (+3/+1) may not lie in the gap at all, given the error of the correction for the cell's size. That near the conduction-band bottom, and at so high a charge, (−1/−3) may not lie in the gap at all, given the error of the correction for the cell's size.", "The charge 0 is stable by only 0.06 eV, which is within this method's error, so it may not be stable at all."]}, "run_times": {"this_property": ["Our DFT code, r²SCAN single point (8 atoms, 54 k-points): 6 s on 4 vCPUs (AMD EPYC).", "Our DFT code, HSE06 single point with band energies (8 atoms, 54 k-points, bands at 1 k-point): 13 s on 16 vCPUs (AMD EPYC).", "Our DFT code, r²SCAN single point with band energies (8 atoms, 108 k-points, bands at 4 k-points): 6 s on 4 vCPUs (AMD EPYC).", "Our DFT code, r²SCAN DFPT Γ-point phonons, permittivity and Born charges with their ground state (8 atoms, 5×5×5 k-mesh, 7×7×7 k-mesh for the density and further k-points of its own for the field's response): 20 s on 16 vCPUs (AMD EPYC).", "pydefect, finite-size charge corrections, 29 runs: 2 to 3 s each on 4 vCPUs, summing to 59 s.", "Its runs, timed or not, include those on the perfect crystal, and the semilocal search for the defect's structures."]}}